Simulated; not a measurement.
{"fragment": "Ni(Me-amd)", "formula": "NiC4H9N2", "covered_by": "CN*, 4 in the cell, or 4.3 a nm²", "abbreviations": {"Me-amd": "N,N'-dimethylacetamidinate, C4H9N2"}, "face": "NiAl(110)", "about": "Part of a network of reactions for the thermal atomic layer deposition of NiAl on itself. The slab was cut from the crystal at rev-vdW-DF2's lattice (a = 2.881 Å), and is 6.2 Å thick, with its lowest 50% of atoms held and Al and Ni outermost. In rev-vdW-DF2 it had the lowest surface energy of 8 endings of 5 low-index faces that aren't polar, each in its smallest cell, at chemical potentials midway between those of the film's equilibria with its two neighbouring solids. In rev-vdW-DF2's tests of this slab with Cl, CO and an adatom, a finer k-mesh than the energies' moved an energy of adsorption by up to 0.02 eV (1.2%), a wider cell (where the site was the same) by 0.01 eV (1.1%), and more held layers by 0.04 eV (2.9%), where the percentages are of those energies' mean size.", "method": "Plane-wave PAW DFT in our DFT code. rev-vdW-DF2 made the structures and vibrations, from starts that learned potentials proposed, and r²SCAN+rVV10, optB88-vdW and RPBE are single points on those structures. optB88-vdW is close kin to rev-vdW-DF2, so their agreement shows little. RPBE has no dispersion, so it binds large fragments too weakly, to the slab and to each other. A star marks what is adsorbed. Energies are electronic, with no zero-point energy unless they say so. PET-MAD ran with D3 dispersion. The slab is Al32Ni32, with its lowest 32 atoms held, in a cell of 0.94 nm² by 25 Å, with a dipole correction. Its k-mesh is 2×2 shifted for structures and 3×3 for energies, which are extrapolated from a Gaussian smearing of 0.2 eV. Each energy had a search for lower electronic states. rev-vdW-DF2's also tested for a magnet, and the other methods have spin only where it found one. In a bond or a structure the slab's atoms are marked (s) and the layer's (l), and z is from the slab's highest atom under the layer alone. Atoms count as bonded within 1.22 times the sum of their covalent radii plus 0.1 Å, and hollows of different stacking aren't told apart. Wavenumbers are with the slab held still, so by the reduced mass the stretch of a bond to one of its atoms is too low, by up to about half where that atom is much the lighter. The layer is held still too, so the stretch of a heavy atom's bond to one of its light atoms can be several times too low. The layer's copies are spectators, and whatever the equation names is added to them. Every structure has that same count, which stay whole on the slab but are arranged anew, and its energy is taken against the layer alone, as its own search arranged it, which needn't be the lowest way. What is added can squeeze the spectators into the rest of a small cell, which can cost more than on a wide face at this coverage. Only a metal atom that is added, bare or in a complex, may bond to spectators, and not if one of its ligands is their like. Any other bond to one counts as another species, and so as another step. Whether such a layer would form, or last at a process's temperature, isn't tested here.", "the_layer_alone_in_rev-vdW-DF2": {"copies_by_their_bonds": {"C to 1 Al and 2 Ni; N to 1 Al and 2 Ni": 4}}, "known_errors": ["Against 9 binding energies of H, O and small molecules on Ru, Rh and Ir, derived from measurements, the mean absolute error was 0.33 eV (29% of the mean size) in rev-vdW-DF2, 0.49 (43%) in r²SCAN+rVV10, 0.33 (29%) in optB88-vdW and 0.29 (25%) in RPBE. In rev-vdW-DF2, all of them were too strong. RPBE's error is mostly that of NH₃ and two alkanes, which it binds too weakly or not at all. In rev-vdW-DF2, 7 differences between them of over 0.2 eV (0.61 on average) were 25% off, and 100% had the right sign. So rev-vdW-DF2 missed our pass mark (0.2 eV and 25%, with differences under 50% off and 85% right in sign). Trends between faces are barely tested. No measured case had a halogen, a precursor or a large ligand, or was on Mo or a compound.", "In all 26 whole reactions that were checked against tabulated enthalpies (of metal halides, carbonyls and RuO₄), all four methods put the way from the gaseous precursor to the film too far uphill, by a mean 1.6 to 1.9 eV a molecule (47% to 57% of the mean size). Their spread doesn't show this error, and how it's shared among the steps is unknown.", "That check is of clean faces. Among spectators only two values were checked, water's binding among O on Ru and CO's barrier to burning among O on Rh (with 0.44 of a layer, against the measured 0.5), and the mean absolute error was 0.18 eV (20% of the mean size) in rev-vdW-DF2, 0.33 (37%) in r²SCAN+rVV10, 0.18 (21%) in optB88-vdW and 0.27 (30%) in RPBE. These are too few for a pass.", "A lower arrangement may exist. A fragment that is no step's reactant has seldom had such a start.", "Of 161 random states and tops on covered faces, a search twice as long from another seed found one lower by over 0.1 eV for 29 (18%), by 1.12 eV at most, and only a higher one for 25. It found one for 1 of the 2 that had none.", "In 14 random cases with no spin in the narrower cells, VASP's r²SCAN+rVV10 gave the saddles' heights over their two ends within 0.008 eV of this program's on average (1.0% of their mean size), and 0.04 eV at worst."], "search": "The learned potential PET-MAD relaxed 72 starts, and then 32 changes to the lowest. Some were set aside, as it bonded to a spectator (4 starts). Another learned potential relaxed the lowest again. DFT relaxed 5 of the proposed structures.", "reaction": "Ni(solid) + 4 CH4(g) + 2 NH3(g) → Ni(Me-amd)* + 6.5 H2(g)", "its_energy_eV": {"covered": {"rev-vdW-DF2": 3.31, "r²SCAN+rVV10": 4.22, "optB88-vdW": 2.95, "RPBE": 5.08, "range": "2.13 eV, 55% of their mean size (1.27 eV without RPBE)", "signs": "agree"}, "clean": {"rev-vdW-DF2": 3.91, "r²SCAN+rVV10": 4.58, "optB88-vdW": 3.68, "RPBE": 5.55}}, "rise_from_the_clean_face_eV": {"rev-vdW-DF2": -0.61, "r²SCAN+rVV10": -0.36, "optB88-vdW": -0.72, "RPBE": -0.47, "range": "0.36 eV, 67% of their mean size (0.36 eV without RPBE)", "signs": "agree"}, "in_rev-vdW-DF2": {"bonded": "Ni to 2 Al and 1 Ni; N to 1 Al; Ni to a spectator's C", "bonded_on_the_clean_face": "Ni to 2 Al and 2 Ni; N to 1 Al", "bonds_to_the_slab_Å": {"Ni1–Al(s)": [2.36, 2.51], "Ni1–Ni(s)": [2.42], "N12–Al(s)": [1.97]}, "own_bonds_Å": {"Ni1–N6": 1.86, "C2–N6": 1.46, "N6–C7": 1.33, "C7–C8": 1.5, "C7–N12": 1.35, "N12–C13": 1.47}, "bader_charge_e": -0.67, "bader_charges_e": {"Ni1": -0.09, "C2": 0.33, "N6": -1.12, "C7": 1.0, "C8": 0.01, "N12": -1.34, "C13": 0.32}, "work_function_eV": {"the_layer_alone": 4.91, "with_it": 4.17}, "to_the_nearest_spectators_Å": ["Ni1–C(l) 1.82", "H4–N(l) 2.64", "H4–N(l) 2.87"], "structure_Å": "Ni1 0.00 0.00 1.93; C2 -1.20 2.10 3.56; H3 -1.26 2.10 4.66; H4 -1.98 2.77 3.16; H5 -0.23 2.52 3.28; N6 -1.31 0.75 3.02; C7 -2.40 0.02 3.25; C8 -3.44 0.51 4.22; H9 -3.77 1.51 3.89; H10 -3.03 0.62 5.23; H11 -4.32 -0.14 4.25; N12 -2.56 -1.12 2.55; C13 -3.49 -2.13 3.06; H14 -3.24 -3.10 2.60; H15 -3.39 -2.26 4.14; H16 -4.55 -1.92 2.81; Al(s) -0.24 1.20 -0.09; Al(s) -1.89 -1.12 0.71; Ni(s) 0.64 -1.11 -0.11; C(l) 1.59 -0.82 1.63; N(l) -4.01 4.01 2.00; N(l) -1.21 4.89 1.39"}, "notes_on_the_results": {"doubts": ["Ni(Me-amd)*, with the layer, moves an atom of the slab by about 0.78 Å, so it doesn't simply lie on the face as that was cut."]}, "run_times": ["a search for a fragment's layers with the learned potential PET-MAD (96 atoms): 3,418 s on 16 vCPUs (AMD EPYC).", "anneals by molecular dynamics, and relaxations with a learned potential, and not DFT (72 atoms): 94 s on one shared H100.", "relaxations with a learned potential, and not DFT, 2 runs (72 to 88 atoms): 1 to 4 s each on one shared H100.", "rev-vdW-DF2 relaxation of a slab in our DFT code, 10 runs (72 to 88 atoms): 33 to 319 s each on 16 vCPUs (AMD EPYC, Intel Xeon).", "rev-vdW-DF2 single point on a slab in our DFT code, with a search for lower electronic states, 5 runs (72 to 88 atoms): 18 to 711 s each on 16 vCPUs (AMD EPYC, Intel Xeon).", "a search for a fragment's poses with the learned potential PET-MAD (80 atoms): 884 s on 16 vCPUs (AMD EPYC).", "a search for a fragment's poses among spectators with the learned potential PET-MAD (88 atoms): 360 s on 16 vCPUs (AMD EPYC).", "r²SCAN+rVV10 single point on a slab in our DFT code, with a search for lower electronic states, 2 runs (72 to 88 atoms): 134 to 348 s each on 16 vCPUs (AMD EPYC, Intel Xeon).", "optB88-vdW single point on a slab in our DFT code, with a search for lower electronic states, 2 runs (72 to 88 atoms): 48 to 110 s each on 16 vCPUs (Intel Xeon).", "RPBE single point on a slab in our DFT code, with a search for lower electronic states, 2 runs (72 to 88 atoms): 25 to 35 s each on 16 vCPUs (AMD EPYC).", "rev-vdW-DF2 force constants of an adsorbate by finite differences in our DFT code, 3 runs (88 atoms): 448 to 1,319 s each on 16 vCPUs (Intel Xeon)."]}